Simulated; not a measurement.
{"formula": "BaCu8P4", "space_group": "I4/m", "property": "electric field gradients and quadrupole couplings", "method": {"name": "r²SCAN", "program": "dft", "known_error": "In our tests on 74 crystals, 83 quadrupole couplings of various elements lay typically 10% from the measured ones, and within 25% four times in five, though small ones can be far off."}, "notes": ["The gradients are for atoms at rest. Vzz is the tensor's principal value of largest size. A coupling is the size of eQVzz/h, for the isotope's tabulated quadrupole moment Q (Stone, IAEA, INDC(NDS)-0833, 2021). A site's number counts its element's sites in the structure's order."], "caution": "Some of these results are doubtful; see the notes after them.", "structure": {"cell": {"a": 10.145, "c": 3.835}, "sites": [["Ba", "2a", 0, 0, 0], ["Cu", "8h", 0.0128, 0.3664, 0], ["Cu", "8h", 0.2286, 0.6604, 0], ["P", "8h", 0.233, 0.4235, 0]], "relaxed_in": "r²SCAN", "starting_structure": "a measured one from the Crystallography Open Database"}, "values": {"sites": {"Ba": {"Vzz_1e21_V_per_m2": 7.68, "asymmetry": 0.0, "isotope": "137Ba", "quadrupole_coupling_size_MHz": 43.8, "highest_NQR_line_MHz": 21.9}, "Cu1": {"Vzz_1e21_V_per_m2": 2.99, "asymmetry": 0.38, "Vzz_axis": "at right angles to c", "isotope": "63Cu", "quadrupole_coupling_size_MHz": 15.9, "highest_NQR_line_MHz": 8.15}, "Cu2": {"Vzz_1e21_V_per_m2": -1.84, "asymmetry": 0.26, "Vzz_axis": "at right angles to c (towards a neighbouring P)", "isotope": "63Cu", "quadrupole_coupling_size_MHz": 9.78, "highest_NQR_line_MHz": 4.95}, "P": {"Vzz_1e21_V_per_m2": -1.47, "asymmetry": 0.68}}}, "ground_state": {"method": "r²SCAN", "program": "dft", "energy_above_hull_meV_per_atom": 0, "magnetic_order": "none"}, "notes_on_the_results": {"notes": ["By Löwdin's projections, Cu1's d orbitals hold 9.74 electrons, and dxy + dx²−y² − (dxz + dyz)/2 − dz² is −0.07, with z along the axis of Vzz; Cu2's d orbitals hold 9.74 electrons, and dxy + dx²−y² − (dxz + dyz)/2 − dz² is +0.05, with z along the axis of Vzz. These counts move charge from anions to cations, so they compare only between sites with like neighbours, and to about 0.03 electron. A positive imbalance makes Vzz more positive, but uneven p orbitals, which aren't counted, often outweigh it.", "At Ba and P, a coarser mesh of k-points may change the gradient by up to a quarter, or by 0.04 × 10²¹ V/m² where it is small."]}, "run_times": {"this_property": ["r²SCAN single point with electric field gradients, 2 runs (13 atoms): 12 s (648 k-points) and 17 s (1,029 k-points) on 16 vCPUs (AMD EPYC).", "r²SCAN single point (13 atoms, 648 k-points): 18 s on 16 vCPUs (AMD EPYC).", "Together these used 13 vCPU-minutes."]}}